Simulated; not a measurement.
{"formula": "MnSnF6", "space_group": "R-3", "property": "altermagnetism and spin splitting", "method": {"name": "r²SCAN+U (U = 1.7 eV on Mn)", "program": "dft", "known_error": "Its classing of a given order agreed with a second analysis for all 137 antiferromagnets in our tests, so it is as sure as the calculated order and structure."}, "notes": ["These values belong to the calculated collinear order, which may well not be the real one, and another order would have others.", "The values leave out spin–orbit coupling.", "The remaining notes are on the crystal's structure and ground state.", "In our tests on five chlorides and bromides, the gap in r²SCAN with a U was up to 1.5 eV too narrow. We have tested no fluoride, whose gap may be several eV too narrow.", "r²SCAN+U can choose the wrong magnetic order, or give one to a crystal that really has none."], "structure": {"cell": {"a": 5.292, "c": 14.322}, "sites": [["Mn", "3a", 0, 0, 0], ["Sn", "3b", 0, 0, 0.5], ["F", "18f", 0.0119, 0.3845, 0.2468]], "relaxed_in": "r²SCAN+U (U = 1.7 eV on Mn)", "starting_structure": "a calculated one from the Open Quantum Materials Database"}, "values": {"is_altermagnet": false, "largest_spin_moment_within_a_sphere_μB": 4.27}, "ground_state": {"method": "r²SCAN+U", "program": "dft", "energy_above_hull_meV_per_atom": 0, "magnetic_order": "antiferromagnetic"}, "notes_on_the_results": {"notes": ["In the calculated order, spins are opposed in 2/3 of the Mn–Mn pairs at 5.29 Å and in 2/3 at 5.67 Å. The real crystal's pattern can be another.", "It isn't an altermagnet, since a translation takes one spin's atoms to the other's, which makes the two spins' bands the same at every k-point. None of the orders that were searched is one.", "The remaining notes are on the crystal's structure and ground state.", "The crystal's relaxation began in space group P-1 with 8 atoms in the primitive cell, and ended within 0.03 Å of the higher symmetry of space group R-3."]}}